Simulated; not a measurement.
{"formula": "PtP2Br8", "space_group": "C2/m", "property": "band gap", "method": {"name": "HSE06, without phonons or spin–orbit coupling, but for the values that name the coupling", "program": "dft", "known_error": ""}, "notes": ["The change that spin–orbit coupling makes to the gap is from HSE06 made self-consistent with it.", "Coordinates of k are in the reciprocal axes of the conventional cell."], "caution": "The crystal's structure or ground state is in some doubt; see the notes after the results.", "structure": {"cell": {"a": 15.095, "b": 7.431, "c": 9.615, "beta": 138.6}, "sites": [["Pt", "2a", 0, 0, 0], ["P", "4i", 0.2284, 0, 0.2655], ["Br", "4i", 0.0068, 0, 0.7541], ["Br", "4i", 0.3426, 0, 0.5948], ["Br", "8j", 0.19, 0.2688, 0.7506]], "relaxed_in": "r²SCAN+rVV10", "starting_structure": "a guess, made by putting other elements into another crystal's structure, and relaxing or resizing it with learned potentials"}, "values": {"band_gap_eV": 2.34, "gap_type": "indirect", "valence_top_at": "zone-boundary point k = (1, 0, −0.5)", "conduction_bottom_at": "Γ", "least_direct_gap_eV": 2.4, "least_direct_gap_at": "Γ", "band_gap_with_spin_orbit_eV": 2.25, "gap_type_with_spin_orbit": "indirect, but nearly direct", "least_direct_gap_with_spin_orbit_eV": 2.27}, "ground_state": {"method": "r²SCAN+rVV10", "program": "dft", "energy_above_hull_meV_per_atom": 0, "band_gap_eV": 1.46, "band_gap_with_spin_orbit_eV": 1.37, "magnetic_order": "none"}, "notes_on_the_results": {"notes": ["The remaining notes are on the crystal's structure and ground state.", "The crystal's relaxation moved far from the starting structure."]}, "run_times": {"this_property": ["HSE06 single point with band energies, 2 runs (11 atoms): 13 s (16 k-points, bands at 2 k-points) and 27 s (45 k-points, bands at 7 k-points) on 16 vCPUs (Intel Xeon).", "HSE06+SOC single point with band energies (11 atoms, 16 k-points, bands at 2 k-points): 88 s on 16 vCPUs (Intel Xeon).", "Together these used 34 vCPU-minutes."]}}